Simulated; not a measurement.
{"formula": "MgF2", "space_group": "P4_2/mnm", "property": "point defect", "of": {"defect": "F vacancy"}, "method": {"name": "DD-RSH-CAM supercell at one k-point, with the atoms relaxed from where r²SCAN left them after a search in PBEsol, and corrected for its size, with r²SCAN's changes of energy in a larger supercell of 192 atoms", "program": "VASP 6.6.1, with our DFT code for the band gap and the permittivities, and pydefect 0.10.1 for the correction", "known_error": "Seven anion vacancies' levels were 0.2 eV from measured ones on average; those tests had no larger supercell and no relaxation in the hybrid."}, "notes": ["Charges from +1 to −1 were calculated, in a supercell of 78 atoms whose images lie 9.7 Å apart. There, at one mean-value k-point, away from Γ, VASP relaxed six defect structures with PBEsol, and then, with r²SCAN, the best at each charge that the defect held. A relaxation stops, often at its first step in the second functional, once it is predicted to gain under 4 meV more in the first or 8 meV in the second, and that gain is counted. One that runs out of steps may have up to 50 meV left. The size correction (after Kumagai and Oba) uses a static permittivity of 4.6 to 5.4 by axis.", "VASP then relaxed the perfect cell and three of the defect's structures in DD-RSH-CAM, on the same lattice. The perfect cell's atoms moved by up to 0.02 Å, which gained 0.03 eV, and the defect's structures were given the same moves beforehand. The valence-band top is the perfect cell's highest level, moved by r²SCAN's step from its k-point to the true top, and the gap of 14.2 eV is DD-RSH-CAM's by our DFT code. DD-RSH-CAM's share of exact exchange falls from 100% at short range to 51% at long range, which is the inverse of the crystal's electronic permittivity, and is half way between at 0.3 Å.", "In our tests on seven alkali halides, DD-RSH-CAM's gap was within 0.45 eV of the measured one in five, and 0.8 and 1.3 eV too wide in the two fluorides. So this gap may be too wide, and levels may lie nearer one edge or both than is given.", "The remaining notes are on the crystal's structure and ground state.", "The gap of a halide in r²SCAN is typically 25 to 35% too narrow, by our tests."], "values": {"host_band_gap_eV": 14.24, "stable_charges": [1, 0, -1], "transition_levels": [{"charges": "+1/0", "above_valence_band_eV": 10.47, "below_conduction_band_eV": 3.77}, {"charges": "0/-1", "above_valence_band_eV": 11.67, "below_conduction_band_eV": 2.57}], "capture_of_a_carrier": {"charge_before": 0, "captures": "hole", "zero_phonon_line_eV": 10.47, "relaxation_energy_eV": 2.16, "mean_phonon_energy_meV": 55, "huang_rhys_factor": 39.6, "classical_barrier_to_nonradiative_capture_eV": 7.98, "emission_peak_if_radiative_eV": 8.31, "emission_width_at_300_K_eV": 0.91}}, "structure": {"cell": {"a": 4.622, "c": 3.046}, "sites": [["Mg", "2a", 0, 0, 0], ["F", "4f", 0.3029, 0.3029, 0]], "relaxed_in": "r²SCAN", "starting_structure": "a measured one from the Crystallography Open Database"}, "ground_state": {"method": "r²SCAN", "program": "our DFT code", "energy_above_hull_meV_per_atom": 0, "magnetic_order": "none"}, "notes_on_the_results": {"notes": ["With r²SCAN, VASP also relaxed the states that are stable or nearly so in a larger supercell, of 192 atoms whose images lie 13.1 Å apart, and corrected them likewise. That changed their energies by +0.01 eV at +1, 0.00 eV at 0 and −0.01 eV at −1. DD-RSH-CAM wasn't run in that cell, and its energies at those charges are given the same changes.", "As the Fermi level rises through the gap, the defect's charge goes from +1 to 0, then −1. (+1/0) lies 10.47 eV above the valence-band top and 3.77 eV below the conduction-band bottom. (0/−1) lies 11.67 eV above the valence-band top and 2.57 eV below the conduction-band bottom.", "Counting from the valence-band top, the study from r²SCAN's energies, in HSE06's gap of 9.5 eV, has (+1/0) at 6.96 eV; (0/−1) at 8.28 eV. That puts (+1/0) 2.51 eV and (0/−1) 1.19 eV below HSE06's conduction-band bottom.", "At a charge of +1, its 3 nearest Mg (at first 1.99 Å away) move about 0.3 Å outwards. At a charge of 0, with one unpaired electron and 60% of the atoms' spin on three Mg and one F, its 3 nearest Mg (at first 1.99 Å away) move about 0.05 Å outwards. At a charge of −1, its 3 nearest Mg (at first 1.99 Å away) move about 0.2 Å inwards.", "The defect's own relaxation in DD-RSH-CAM gained 0.03 eV at +1, 0.01 eV at 0 and 0.03 eV at −1.", "At a charge of 0 the defect can capture a hole from the valence-band top, which frees 10.47 eV. The atoms then move, by 3.0 amu^½ Å in mass-weighted distance, and give 2.16 eV to phonons, so the emission peaks at 8.31 eV. Of that relaxation, 0.70 eV is the correction for the cell's size, mostly for the ions' polarisation beyond it. The motion and its forces are only those within the cell. By the forces that set off that motion, the phonons' mean energy is 55 meV, and so the Huang–Rhys factor is 40. That makes the band 0.81 eV wide at half its height in the cold, and 0.91 eV at 300 K. The two states' parabolas cross 8.0 eV up, which is the classical barrier to capture without light. Any error in DD-RSH-CAM's gap passes into these energies. Stiff modes rule the phonons' mean energy, so the Huang–Rhys factor is a lower bound. This hybrid's light wasn't checked against measurement."]}, "run_times": {"this_property": ["Our DFT code, r²SCAN DFPT permittivity and Born charges with their ground state (6 atoms, 128 k-points, 128-point k-mesh for the density and further k-points of its own for the field's response): 6 s on 4 vCPUs (AMD EPYC).", "Our DFT code, RPA@r²SCAN dielectric matrix at one q-point with its ground state (6 atoms, 8 k-points, 584 empty bands, 150 eV screening cutoff): 5 s on 4 vCPUs (AMD EPYC).", "Our DFT code, DD-RSH-CAM single point (6 atoms, 108 k-points): 7 s on 16 vCPUs (AMD EPYC).", "Our DFT code, DD-RSH-CAM's screened stand-in single point with band energies (6 atoms, 108 k-points, bands at 3 k-points): 13 s on 16 vCPUs (AMD EPYC).", "Our DFT code, r²SCAN single point (6 atoms, 128 k-points): 5 s on 4 vCPUs (Intel Xeon).", "Our DFT code, HSE06 single point with band energies (6 atoms, 108 k-points, bands at 3 k-points): 8 s on 16 vCPUs (Intel Xeon).", "Our DFT code, r²SCAN single point with band energies (6 atoms, 490 k-points, bands at 4 k-points): 4 s on 4 vCPUs (AMD EPYC 9R45).", "Our DFT code, r²SCAN DFPT Γ-point phonons, permittivity and Born charges with their ground state (6 atoms, 128 k-points, 128-point k-mesh for the density and further k-points of its own for the field's response): 30 s on 4 vCPUs (Intel Xeon).", "pydefect, finite-size charge corrections, 11 runs: 2 to 4 s each on 4 vCPUs, summing to 28 s.", "Its runs, timed or not, include those on the perfect crystal, and the semilocal search for the defect's structures."]}}